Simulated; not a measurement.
{"formula": "Ni2Pd", "space_group": "Immm", "property": "Raman spectrum", "method": {"name": "harmonic modes at Γ, from force constants by displacements in r²SCAN", "program": "The DFT code, with our own scripts for the modes and their symmetries", "known_error": "In our tests on 8 metals, half of 23 measured Raman lines were met within 2.1%, but three were 13 to 15% off; none of those crystals had an imaginary mode at Γ."}, "notes": ["The lines' areas aren't calculated.", "Scattering by magnons is left out.", "A negative frequency is an imaginary one.", "The k-points can move a metal's low modes far: in our tests a denser mesh raised one by half in one metal, and made a large imaginary one real in another.", "Wavevectors q are in the reciprocal axes of the conventional cell.", "The remaining notes are on the crystal's structure and ground state.", "r²SCAN can give a metal moments that are too large, or that the real one lacks, and can choose the wrong order."], "caution": "Some of these results are doubtful; see the notes after them.", "structure": {"cell": {"a": 2.626, "b": 3.529, "c": 7.862}, "sites": [["Ni", "4i", 0, 0, 0.3257], ["Pd", "2a", 0, 0, 0]], "relaxed_in": "r²SCAN", "starting_structure": "a calculated one from the Alexandria database"}, "values": {"lines_allowed_by_symmetry": 3, "strongest_line_cm-1": null, "strongest_line_percent_of_area": null, "strongest_line_efficiency_1e-9_per_cm_per_sr": null, "total_efficiency_1e-9_per_cm_per_sr": null, "lines": [{"frequency_cm-1": -249, "symmetry": "B3g", "kinetic_energy_and_motion": "Ni 100%"}, {"frequency_cm-1": 184, "symmetry": "B2g", "kinetic_energy_and_motion": "Ni 100%"}, {"frequency_cm-1": 215, "symmetry": "Ag", "kinetic_energy_and_motion": "Ni 100%"}], "optical_modes_by_where_symmetry_allows_them": {"Raman": "Ag + B2g + B3g", "infrared": "B1u + B2u + B3u"}}, "ground_state": {"method": "r²SCAN", "program": "dft", "energy_above_hull_meV_per_atom": 55, "magnetic_order": "ferromagnetic"}, "notes_on_the_results": {"notes": ["In frozen waves, with the same functional and other k-points, the mode nearest to the one at 249i cm⁻¹ lies at 106, so that frequency is doubtful.", "In r²SCAN the crystal has no gap, so any laser would be in resonance.", "Unless it comes from the unevenness of this run's forces, an imaginary frequency means that in r²SCAN the crystal would distort along that vibration. Moving the atoms along the vibration at 249i cm⁻¹ would lower the space group to C2/m.", "The forces are far from proportional to the displacements, so these frequencies are rough.", "Its harmonic spectrum, by frozen waves, has a mode of 228i cm⁻¹ at q = (1/2, 0, 0). Harmonic force constants are symmetric, but those from this crystal's frozen waves depart from that by up to 2.1 eV/Å², where under 0.01 is usual. So the waves' forces are unsound, perhaps because the electrons didn't keep one state as the atoms moved, and they don't show whether the crystal would distort. The same may have spoilt the numbers here. r²SCAN can invent an imaginary mode in a magnetic metal: in our test it gave a stable ferromagnet (hcp Co) a large one, in two programs.", "The remaining notes are on the crystal's structure and ground state.", "Another structure of this formula, one from Alexandria in space group I4/mmm, lies 9 meV per atom below the crystal."]}, "run_times": {"this_property": ["r²SCAN finite-difference Γ-point phonons with their ground state (3 atoms, 6,000 k-points, spin-polarised): 68 min on 16 vCPUs (Intel Xeon)."]}}